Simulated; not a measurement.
{"formula": "TlIn2AlF6", "space_group": "P-1", "property": "spin–orbit splittings at the band edges", "method": {"name": "r²SCAN with spin–orbit coupling", "program": "dft", "known_error": "In our tests on 11 semiconductors with no atom heavier than tellurium, r²SCAN's split-off energies were typically 5% under the measured ones (in Carrier and Wei, arXiv:cond-mat/0403409), while its gaps are usually too narrow, and its spin splittings have had only one test against measurement (Sakano et al., arXiv:1205.3005)."}, "notes": ["The bands, and so the gap, were made self-consistent with spin–orbit coupling, with no atom moved.", "The crystal has an inversion, which with time reversal keeps every level twofold, so no band's spins are split.", "Coordinates of k are in the reciprocal axes of the conventional cell.", "The remaining notes are on the crystal's structure and ground state.", "Without spin–orbit coupling, the gap in r²SCAN of a halide of Tl or Pb is typically about 10% too narrow.", "With spin–orbit coupling a gap in r²SCAN is usually too narrow, so it needn't be nearer the real one than the gap without."], "caution": "The crystal's structure or ground state is in some doubt; see the notes after the results.", "values": {"r²SCAN_gap_without_the_coupling_eV": 2.42, "r²SCAN_gap_with_the_coupling_eV": 2.29, "valence_top_at": "near k = (0.02, 0.39, 0.17)", "conduction_bottom_at": "near k = (0.17, −0.27, 0.46)", "valence_spin_splitting_meV": 0, "valence_spin_splitting_coefficient_α_eV_Å": 0, "conduction_spin_splitting_meV": 0, "conduction_spin_splitting_coefficient_α_eV_Å": 0}, "structure": {"cell": {"a": 5.523, "b": 5.573, "c": 6.704, "alpha": 71.84, "beta": 70.37, "gamma": 62.24}, "sites": [["Tl", "1a", 0, 0, 0], ["In", "2i", 0.2368, 0.2424, 0.2792], ["Al", "1h", 0.5, 0.5, 0.5], ["F", "2i", 0.2206, 0.3699, 0.6091], ["F", "2i", 0.2578, 0.8318, 0.5782], ["F", "2i", 0.3985, 0.6159, 0.2484]], "relaxed_in": "r²SCAN", "starting_structure": "a calculated one from the Alexandria database"}, "ground_state": {"method": "r²SCAN", "program": "dft", "energy_above_hull_meV_per_atom": 49, "magnetic_order": "none"}, "notes_on_the_results": {"notes": ["Without the coupling, neither edge is a threefold level that lies clear of the other bands, so no split-off energy is given.", "The remaining notes are on the crystal's structure and ground state.", "The crystal's relaxation moved far from the starting structure."]}, "run_times": {"this_property": ["r²SCAN+SOC single point with band energies (10 atoms, 60 k-points, with a search for the band edges over many further k-points): 12 s on 16 vCPUs (Intel Xeon)."]}}